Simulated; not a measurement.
{"formula": "Ni2RhSb6", "space_group": "P-31m", "property": "plasma frequency and Fermi velocity", "method": {"name": "r²SCAN", "program": "The DFT code and BoltzTraP2 26.3.1", "known_error": "In our tests on 28 metals, its plasma frequencies missed the measured ones by 13% in the median and were mostly too high, most of all in the magnets Fe and FeSn, at 1.7 and 2.6 times the measured."}, "notes": ["BoltzTraP2 interpolated the bands from 368 irreducible k-points. The sums over the Fermi surface are at 300 K, without spin–orbit coupling. The plasma frequency is Drude's, unscreened. All electrons are taken to have one mean free path λ, which isn't calculated. Correlations that make electrons heavier are left out."], "structure": {"cell": {"a": 6.671, "c": 5.028}, "sites": [["Ni", "2c", "1/3", "2/3", 0], ["Rh", "1b", 0, 0, 0.5], ["Sb", "6k", 0.3541, 0, 0.2622]], "relaxed_in": "r²SCAN", "starting_structure": "a calculated one from the Alexandria database"}, "values": {"plasma_frequency_eV": 3.29, "rms_fermi_velocity_1e5_m_per_s": 5.56, "resistivity_times_mean_free_path_1e-16_ohm_m2": 27.1, "lowest_plasma_frequency_eV": 2.72, "highest_plasma_frequency_eV": 4.21, "resistivity_times_mean_free_path_along_best_axis_1e-16_ohm_m2": 18.2, "resistivity_times_mean_free_path_along_worst_axis_1e-16_ohm_m2": 36.0}, "ground_state": {"method": "r²SCAN", "program": "dft", "energy_above_hull_meV_per_atom": 54, "magnetic_order": "none"}, "notes_on_the_results": {"notes": ["The plasma frequency is 2.72 eV in the ab plane and 4.21 along c, with a root mean square of 3.29. On their own k-mesh, these sums have 0.29 states per eV and atom at the Fermi level.", "The resistivity times λ is 36.0 × 10⁻¹⁶ Ω m² in the ab plane and 18.2 along c, with a harmonic mean of 27.1."]}, "run_times": {"this_property": ["r²SCAN single point with band energies (9 atoms, 288 k-points, bands at 56 k-points): 17 s on 4 vCPUs (AMD EPYC).", "r²SCAN single point with band energies, 4 runs (9 atoms, 288 k-points): from 9 s (bands at 146 k-points) to 20 s (bands at 320 k-points) on 16 vCPUs (AMD EPYC), summing to 61 s.", "BoltzTraP2, band interpolation and Boltzmann transport, 3 runs (9 atoms, 4 bands): from 4 s (56 irreducible k-points) to 5 s (368 irreducible k-points) on 4 vCPUs (Intel Xeon), summing to 13 s.", "Together these used 18 vCPU-minutes."]}}